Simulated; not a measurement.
{"fragment": "OH", "formula": "HO", "covered_by": "Si*, 20 in the cell, or 14.8 a nm²", "face": "Mo₃Si(110)", "about": "Part of a network of reactions for the thermal atomic layer deposition of Mo3Si on itself. The slab was cut from the crystal at rev-vdW-DF2's lattice (a = 4.891 Å), and is 6.7 Å thick, with its lowest 44% of atoms held and Si outermost. In rev-vdW-DF2 it had the lowest surface energy of 15 endings of 5 low-index faces that aren't polar, each in its smallest cell, at chemical potentials midway between those of the film's equilibria with its two neighbouring solids. In rev-vdW-DF2's tests of this slab with Cl, CO and an adatom, a finer k-mesh than the energies' moved an energy of adsorption by up to 0.008 eV (0.5%), a wider cell (where the site was the same) by 0.005 eV (0.3%), and more held layers by 0.05 eV (3.1%), where the percentages are of those energies' mean size.", "method": "Plane-wave PAW DFT in our DFT code. rev-vdW-DF2 made the structures and vibrations, from starts that learned potentials proposed, and r²SCAN+rVV10, optB88-vdW and RPBE are single points on those structures. optB88-vdW is close kin to rev-vdW-DF2, so their agreement shows little. RPBE has no dispersion, so it binds large fragments too weakly, to the slab and to each other. A star marks what is adsorbed. Energies are electronic, with no zero-point energy unless they say so. PET-MAD ran with D3 dispersion. The slab is Mo48Si24, with its lowest 32 atoms held, in a cell of 1.35 nm² by 25 Å, with a dipole correction. Its k-mesh is 2×2 shifted for structures and 3×3 shifted for energies, which are extrapolated from a Gaussian smearing of 0.2 eV. Each energy had a search for lower electronic states. rev-vdW-DF2's also tested for a magnet, and the other methods have spin only where it found one. In a bond or a structure the slab's atoms are marked (s) and the layer's (l), and z is from the slab's highest atom under the layer alone. Atoms count as bonded within 1.22 times the sum of their covalent radii plus 0.1 Å, and hollows of different stacking aren't told apart. Wavenumbers are with the slab held still, so by the reduced mass the stretch of a bond to one of its atoms is too low, by up to about half where that atom is much the lighter. The layer is held still too, so the stretch of a heavy atom's bond to one of its light atoms can be several times too low. The layer serves as the surface. Its atoms stay near their places in the lowest arrangement found in which all touch the slab, and none of the slab's moves by over about 1.8 Å. Each energy is taken against that layer alone. Whatever the equation names is added to the whole layer. Whether such a layer would form, or last at a process's temperature, isn't tested here.", "the_layer_alone_in_rev-vdW-DF2": {"copies_by_their_bonds": {"Si to 3 Mo and 2 Si": 8, "Si to 2 Mo and 1 Si": 4, "Si to 1 Mo and 1 Si": 4, "Si to 2 Mo and 2 Si": 2, "Si to 1 Mo": 2}, "contacts_of_bonding_length_between_copies": {"Si–Si": 27}}, "known_errors": ["Against 9 binding energies of H, O and small molecules on Ru, Rh and Ir, derived from measurements, the mean absolute error was 0.33 eV (29% of the mean size) in rev-vdW-DF2, 0.49 (43%) in r²SCAN+rVV10, 0.33 (29%) in optB88-vdW and 0.29 (25%) in RPBE. In rev-vdW-DF2, all of them were too strong. RPBE's error is mostly that of NH₃ and two alkanes, which it binds too weakly or not at all. In rev-vdW-DF2, 7 differences between them of over 0.2 eV (0.61 on average) were 25% off, and 100% had the right sign. So rev-vdW-DF2 missed our pass mark (0.2 eV and 25%, with differences under 50% off and 85% right in sign). Trends between faces are barely tested. No measured case had a halogen, a precursor or a large ligand, or was on Mo or a compound.", "That check is of clean faces. Among spectators only two values were checked, water's binding among O on Ru and CO's barrier to burning among O on Rh (with 0.44 of a layer, against the measured 0.5), and the mean absolute error was 0.18 eV (20% of the mean size) in rev-vdW-DF2, 0.33 (37%) in r²SCAN+rVV10, 0.18 (21%) in optB88-vdW and 0.27 (30%) in RPBE. These are too few for a pass.", "A lower arrangement may exist. A fragment that is no step's reactant has seldom had such a start.", "Of 161 random states and tops on covered faces, a search twice as long from another seed found one lower by over 0.1 eV for 29 (18%), by 1.12 eV at most, and only a higher one for 25. It found one for 1 of the 2 that had none.", "In 14 random cases with no spin in the narrower cells, VASP's r²SCAN+rVV10 gave the saddles' heights over their two ends within 0.008 eV of this program's on average (1.0% of their mean size), and 0.04 eV at worst."], "search": "The learned potential PET-MAD relaxed 32 starts, and then 16 changes to the lowest. Another learned potential relaxed the lowest again, with more starts. DFT relaxed 5 of the proposed structures.", "reaction": "H2O(g) → OH* + 0.5 H2(g)", "its_energy_eV": {"covered": {"rev-vdW-DF2": -0.94, "r²SCAN+rVV10": -0.99, "optB88-vdW": -1.07, "RPBE": -0.79, "range": "0.28 eV, 30% of their mean size (0.13 eV without RPBE)", "signs": "agree"}, "clean": {"rev-vdW-DF2": -0.79, "r²SCAN+rVV10": -0.83, "optB88-vdW": -0.86, "RPBE": -0.53}}, "rise_from_the_clean_face_eV": {"rev-vdW-DF2": -0.15, "r²SCAN+rVV10": -0.16, "optB88-vdW": -0.21, "RPBE": -0.26, "range": "0.11 eV, 56% of their mean size (0.06 eV without RPBE)", "signs": "agree"}, "in_rev-vdW-DF2": {"bonded": "O to 1 Si", "bonded_on_the_clean_face": "O to 1 Si", "bonds_to_the_slab_Å": {"O1–Si(l)": [1.65]}, "own_bonds_Å": {"O1–H2": 0.97}, "bader_charge_e": -0.8, "bader_charges_e": {"O1": -1.38, "H2": 0.58}, "work_function_eV": {"the_layer_alone": 4.7, "with_it": 4.48}, "structure_Å": "O1 0.00 0.00 4.71; H2 0.38 0.78 5.16; Si(l) -0.07 -0.05 3.07"}, "run_times": ["a search for a fragment's layers with the learned potential PET-MAD (104 atoms): 2,033 s on 16 vCPUs (AMD EPYC).", "anneals by molecular dynamics, and relaxations with a learned potential, and not DFT (92 atoms): 119 s on one shared H100.", "relaxations with a learned potential, and not DFT, 2 runs (92 to 94 atoms): 2 to 13 s each on one shared H100.", "rev-vdW-DF2 relaxation of a slab in our DFT code, 10 runs (92 to 94 atoms): 85 to 430 s each on 16 vCPUs (AMD EPYC, Intel Xeon).", "rev-vdW-DF2 single point on a slab in our DFT code, with a search for lower electronic states, 4 runs (92 to 94 atoms): 17 to 971 s each on 16 vCPUs (AMD EPYC, Intel Xeon).", "a search for a fragment's poses with the learned potential PET-MAD (94 atoms): 152 s on 16 vCPUs (Intel Xeon).", "r²SCAN+rVV10 single point on a slab in our DFT code, with a search for lower electronic states, 2 runs (92 to 94 atoms): 159 to 210 s each on 16 vCPUs (AMD EPYC, Intel Xeon).", "optB88-vdW single point on a slab in our DFT code, with a search for lower electronic states, 2 runs (92 to 94 atoms): 66 to 67 s each on 16 vCPUs (AMD EPYC).", "RPBE single point on a slab in our DFT code, with a search for lower electronic states, 2 runs (92 to 94 atoms): 89 to 129 s each on 16 vCPUs (Intel Xeon).", "rev-vdW-DF2 force constants of an adsorbate by finite differences in our DFT code (94 atoms): 505 s on 16 vCPUs (Intel Xeon)."]}